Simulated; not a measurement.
{"formula": "Rb2CuI2Cl2", "space_group": "Cmce", "property": "band gap", "method": {"name": "HSE06, without phonons or spin–orbit coupling, but for the values that name the coupling", "program": "dft", "known_error": "In our tests on 44 magnetic insulators of 3d metals, HSE06 missed the measured gap, mostly an edge of absorption, by 0.7 eV on average, and was usually too wide."}, "notes": ["Whether the gap is direct is judged in the zone of the magnetic cell, which is twice as large as the crystal's primitive cell and folds its bands.", "That is with the moments along c, and is only an estimate, since a magnet's band edges may be other states in the two methods.", "The remaining notes are on the crystal's structure and ground state.", "r²SCAN+rVV10 can choose the wrong magnetic order, or give one to a crystal that really has none."], "values": {"band_gap_eV": 1.95, "gap_type": "direct", "least_direct_gap_eV": 1.95, "band_gap_with_spin_orbit_eV": 1.9, "sizes_of_the_largest_moments_within_atomic_spheres_μB": {"Cu": 0.55}}, "structure": {"cell": {"a": 17.153, "b": 7.316, "c": 7.316}, "sites": [["Rb", "8d", 0.3753, 0, 0], ["Cu", "4a", 0, 0, 0], ["I", "8d", 0.1601, 0, 0], ["Cl", "8f", 0, 0.2172, 0.2172]], "relaxed_in": "r²SCAN+rVV10", "starting_structure": "a calculated one, made by putting other elements into a structure from the Materials Project or the Crystallography Open Database and relaxing it with the learned potential PET-OMat"}, "ground_state": {"method": "r²SCAN+rVV10", "program": "dft", "energy_above_hull_meV_per_atom": 0, "band_gap_eV": 0.83, "band_gap_with_spin_orbit_eV": 0.77, "magnetic_order": "antiferromagnetic"}, "notes_on_the_results": {"notes": ["The gap with spin–orbit coupling is HSE06's, less the 0.05 eV that the coupling takes from the gap in r²SCAN+rVV10 on this structure."]}, "run_times": {"this_property": ["HSE06 single point with band energies (28 atoms, 8 k-points, bands at 5 k-points, spin-polarised): 1.8 min on 32 vCPUs (Intel Xeon)."]}}